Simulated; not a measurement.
{"formula": "Gd2MgGeO6", "space_group": "R-3", "property": "relaxed structure and formation energy", "method": {"name": "r²SCAN", "program": "dft", "known_error": "On oxides and halides in our tests, it missed measured formation enthalpies by 0.07 eV per atom and volumes by 1% on average. Its competing phases and elements may have used any of our builds. Put on one zero, their energies agreed within 0.13 meV per atom in nine of ten, but about one magnetic run in fifty ended in another state."}, "notes": ["A learned potential took the relaxation's first steps, and DFT finished it. No distortion of lower symmetry was looked for, except any that an order of spins or orbitals brings, so the crystal may be unstable against one.", "The hull is built from a list of measured and predicted phases of these elements, in the same method. Most of those were relaxed by a learned potential and then loosely by DFT, which in a few left the potential's cell as it was.", "Through its 9 O, Gd shares faces with 1 Mg and 1 Ge, edges with 6 Gd, 3 Mg and 3 Ge, and corners with 6 Gd. Through its 6 O, Mg shares faces with 2 Gd, edges with 6 Gd, and corners with 6 Ge. Through its 6 O, Ge shares faces with 2 Gd, edges with 6 Gd, and corners with 6 Mg.", "The gap in r²SCAN is typically 20 to 30% too narrow, by our tests.", "r²SCAN can choose the wrong magnetic order, or give one to a crystal that really has none."], "structure": {"cell": {"a": 5.447, "c": 12.951}, "sites": [["Gd", "6c", 0, 0, 0.2544], ["Mg", "3a", 0, 0, 0], ["Ge", "3b", 0, 0, 0.5], ["O", "18f", 0.0184, 0.4265, 0.2493]], "relaxed_in": "r²SCAN", "before_relaxation": {"source": "a calculated one from the Alexandria database", "space_group": "R-3", "cell": {"a": 5.515, "c": 13.107}, "sites": [["Gd", "6c", 0, 0, 0.2567], ["Mg", "3a", 0, 0, 0], ["Ge", "3b", 0, 0, 0.5], ["O", "18f", 0.0198, 0.4233, 0.25]]}}, "values": {"formation_energy_eV_per_atom": -3.053, "energy_above_hull_meV_per_atom": 32, "cohesive_energy_eV_per_atom": 6.12, "band_gap_eV": 4.58, "gap_is_direct": false, "least_direct_gap_eV": 4.6, "density_g_per_cm3": 7.59, "volume_Å3_per_atom": 11.09, "magnetic_order": "antiferromagnetic", "kind_of_order_is_decided_in_this_method": true, "net_moment_μB_per_formula_unit": 0.0, "dimensions_of_bonding": 3, "is_polar": false, "nearest_neighbours_Å": {"Ge–O": 1.89, "Mg–O": 2.03, "Gd–O": 2.28}, "neighbours": {"Gd": "9 O (3 at 2.28, 3 at 2.62 and 3 at 2.80 Å) [3 more O at 3.18 Å]", "Mg": "6 O at 2.03 Å [MgO₆ octahedron, angles 86 to 94°]", "Ge": "6 O at 1.89 Å [GeO₆ octahedron]", "O": "1 Ge at 1.89 Å, 1 Mg at 2.03 Å and 3 Gd (1 at 2.28, 1 at 2.62 and 1 at 2.80 Å)"}, "shortest_distances_of_other_pairs_Å": {"Gd–Ge": 3.18, "Gd–Mg": 3.29, "Gd–Gd": 3.75, "Mg–Ge": 3.81}, "lowest_mixture_of_other_formulas": [{"formula": "Gd4GeO8", "space_group": "Pnma", "share_of_atoms": 0.65, "formation_energy_eV_per_atom": -3.349, "structure_is_by_analogy": true}, {"formula": "Mg2GeO4", "space_group": "Fd-3m", "share_of_atoms": 0.35, "formation_energy_eV_per_atom": -2.568, "structure_is_from": "the Materials Project"}], "energy_above_that_mixture_meV_per_atom": 23}, "notes_on_the_results": {"notes": ["The formation energy is relative to ferromagnetic hcp Gd, hcp Mg, diamond Ge and O₂ molecules.", "The crystal lies 32 meV per atom above another structure of this formula, one from our own calculations in space group P2_1/c. That structure has a formation energy of −3.084 eV per atom and 11.2 Å³ per atom, and is listed with 20 atoms in its primitive cell. On its own mesh of k-points, that structure's gap is 5.0 eV in r²SCAN (a full calculation may find another magnetic order, and a gap that differs by about 1 eV).", "The band gap is indirect, from the zone-boundary point k = (0.5, 0, 0.5) to a point near k = (0.29, −0.04, 0.96). The least direct gap lies at the zone-boundary point k = (0.5, 0, 0.5). Here k is in the reciprocal axes of the conventional cell."]}, "run_times": {"relaxation_and_ground_state": ["The learned potential PET-OMat, first guess at the structure, which DFT may not use (10 atoms): 9 s on 4 vCPUs (AMD EPYC).", "r²SCAN single point, 11 runs (spin-polarised): from 8 s (10 atoms, 4×4×4 k-mesh, light settings) to 41 s (10 atoms, 7×7×7 k-mesh) on 4 vCPUs (Intel Xeon), summing to 3.6 min.", "r²SCAN relaxation (10 atoms, 98 k-points, spin-polarised, 6 steps): 11 s on 16 vCPUs (Intel Xeon).", "r²SCAN single point with band energies, 2 runs (10 atoms, 7×7×7 k-mesh, spin-polarised): 7 s (bands at 26 k-points) and 25 s (bands at 92 k-points) on 16 vCPUs.", "Together these used 26 vCPU-minutes."]}}